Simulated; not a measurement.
{"formula": "CaLaTeSe", "space_group": "R3m", "property": "optical response and colour of a metal", "method": {"name": "r²SCAN+rVV10", "program": "dft", "known_error": "In our tests on 21 metals, its reflectance near 633 nm missed the measured one by 4 percentage points in the median, but by 19 to 28 in copper, TiN and AuAl₂, and in an earlier test by 38 in VN."}, "notes": ["The spectrum is that of independent particles, without local fields or spin–orbit coupling. The free electrons' damping isn't calculated, but taken as 0.1 eV. The transitions between bands are smeared by 0.1 eV, and their lifetimes, which would smooth peaks and dips, are left out.", "A reflectance is a flat surface's at normal incidence, and the colour is that of its mirror reflection in daylight. They and ε are means over polarisations. The film is free-standing and has that mean ε, and the sunlight is AM1.5G. The sphere is far smaller than the wavelength, and a value for a range is a mean over photon energy. The dip is the lowest clear local minimum from 390 to 750 nm, and its place is only rough.", "r²SCAN+rVV10 misplaces the f levels of La, so the transitions from or to them are unreliable.", "The lowest plasmon is taken as the first energy at which ε₁ rises through zero with an ε₂ under 2, or under 5 if that zero is sharp. The strongest peak of energy loss can lie far higher."], "values": {"unscreened_plasma_energy_of_free_electrons_eV": 3.48, "least_unscreened_plasma_energy_over_polarisations_eV": 3.03, "polarisation_of_plasmon_and_onset": "across c", "lowest_plasmon_eV": 1.46, "interband_onset_eV": null, "width_of_clear_window_above_plasmon_eV": 0.0, "reflectance_percent": {"450 nm": 19, "550 nm": 14, "633 nm": 15, "650 nm": 16}, "permittivity_at_633_nm": {"ε1": 2.4, "ε2": 2.0}, "dip_in_reflectance": {"wavelength_nm": 600, "reflectance_percent": 13}, "interband_ε2": {"0.5 eV": 7.5, "0.75 eV": 5.5, "1 eV": 5.0, "1.25 eV": 2.0, "1.5 eV": 1.4, "2 eV": 1.7, "3 eV": 3.2, "5 eV": 7.4}, "colour_CIELAB": {"L*": 44, "a*": 5, "b*": -10, "C*": 11}, "sunlight_absorbed_by_an_opaque_piece_percent": 66, "daylight_through_a_10_nm_film_percent": 80, "width_of_hyperbolic_range_eV": 0.0, "absorption_of_a_small_sphere_in_water_um2_per_um3": {"400 to 700 nm": 8.4, "700 to 1350 nm": 22}, "mean_interband_ε2_from_800_to_2500_nm": 4.1}, "structure": {"cell": {"a": 4.341, "c": 21.821}, "sites": [["Ca", "3a", 0, 0, 0], ["La", "3a", 0, 0, 0.4873], ["Te", "3a", 0, 0, 0.2469], ["Se", "3a", 0, 0, 0.7392]], "relaxed_in": "r²SCAN+rVV10", "starting_structure": "a calculated one from the Alexandria database"}, "ground_state": {"method": "r²SCAN+rVV10", "program": "dft", "energy_above_hull_meV_per_atom": 66, "magnetic_order": "none"}, "notes_on_the_results": {"notes": ["The free electrons' plasma energy is 3.48 eV (3.7 across c and 3.0 along c). The plasmon is given for light polarised across c, where the crystal conducts best. With the transitions between bands, the lowest plasmon lies at 1.46 eV, where that polarisation's ε₁ rises through zero and ε₂, with the free electrons' part, is 1.7. By axis, the lowest plasmons are: 1.46 eV across c and 1.50 eV (a zero at 0.69 eV is too damped) along c.", "Up to 8 eV, the mean ε₂ of the transitions between bands has local peaks of 9.1 at 0.9 eV, 2.7 at 1.8 eV and 8.8 at 6.0 eV. For light polarised across c, the ε₂ of the transitions between bands is already over 1 at 0.3 eV, the lowest energy that is looked at, so no onset is given. It is over 1 at the plasmon, so no clear window, in which it would stay under 1, opens there.", "Between 0.5 and 5 eV, a small sphere of it in water absorbs with its most prominent peak at 1.26 eV, where its cross-section for each volume is 59 μm² per μm³ and ε is −3.3 + 1.9i for the polarisation that absorbs most. The sphere's plasmon needs ε₁ near −3.5 and a small ε₂.", "From 0.69 eV to 0.85 eV, ε₁ is negative for one polarisation and positive for another, and that is the widest of several such stretches. But to count as hyperbolic it has to be larger in size than ε₂ in both, and no such range is 0.05 eV wide. Within that stretch it comes nearest at 0.76 eV, where ε is −20 + 7.0i across c and 6.0 + 12i along c."]}, "run_times": {"this_property": ["r²SCAN+rVV10 single point with independent-particle optics (4 atoms, 500 k-points, 77 bands, k·p interpolation between the k-points): 49 s on 4 vCPUs (AMD EPYC)."]}}